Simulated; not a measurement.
{"formula": "CaIn2Te4", "space_group": "I4/m", "property": "effective masses", "method": {"name": "r²SCAN+rVV10 without spin–orbit coupling or phonons, as the bare bands' conductivity masses, averaged over each edge's carriers at 300 K", "program": "The DFT code and BoltzTraP2 26.3.1", "known_error": "In our tests against HSE06 with spin–orbit coupling, r²SCAN's mean masses were 8% off for the electrons of 12 semiconductors and 13% off for the holes of nine, which were mostly too light."}, "notes": ["A carrier's mass is the harmonic mean over directions.", "The distance to the next band is the least at one k-point, among the states within 0.1 eV of the edge.", "Spin–orbit coupling on its heavy atoms can change the masses markedly.", "Coordinates of k are in the reciprocal axes of the conventional cell.", "The remaining notes are on the crystal's structure and ground state.", "The gap in r²SCAN+rVV10 is typically 20 to 30% too narrow, by our tests.", "With spin–orbit coupling a gap in r²SCAN+rVV10 is usually too narrow, so it needn't be nearer the real one than the gap without."], "structure": {"cell": {"a": 8.396, "c": 7.19}, "sites": [["Ca", "2a", 0, 0, 0], ["In", "4d", 0, 0.5, 0.25], ["Te", "8h", 0.1898, 0.3246, 0]], "relaxed_in": "r²SCAN+rVV10", "starting_structure": "a calculated one from the Alexandria database"}, "values": {"electron_mass_mₑ": 0.31, "electron_masses_by_direction_mₑ": {"in the ab plane": 0.34, "along c": 0.25}, "electron_density_of_states_mass_mₑ": 0.3, "effective_density_of_conduction_states_at_300_K_per_cm3": 4.1e+18, "conduction_bottom_at": "zone-boundary point k = (1, 0, 0)", "distance_to_the_next_conduction_band_eV": 1.63, "hole_mass_mₑ": 0.53, "hole_masses_by_direction_mₑ": {"in the ab plane": 1.6, "along c": 0.23}, "hole_density_of_states_mass_mₑ": 1.1, "effective_density_of_valence_states_at_300_K_per_cm3": 2.8e+19, "valence_top_at": "Γ", "distance_to_the_next_valence_band_eV": 0.0}, "ground_state": {"method": "r²SCAN+rVV10", "program": "dft", "energy_above_hull_meV_per_atom": 92, "magnetic_order": "none"}, "notes_on_the_results": {"notes": ["The remaining notes are on the crystal's structure and ground state.", "Another structure of this formula, one built by analogy with a form of SrIn₂Te₄, in space group Cccm, lies 59 meV per atom below the crystal."]}, "run_times": {"this_property": ["r²SCAN+rVV10 single point with band energies (7 atoms, 32 k-points, bands at 36 k-points): 16 s on 4 vCPUs (Intel Xeon).", "r²SCAN+rVV10 single point with band energies, 5 runs (7 atoms, 32 k-points): from 6 s (bands at 255 k-points) to 16 s (bands at 320 k-points) on 16 vCPUs, summing to 60 s.", "BoltzTraP2, band interpolation and Boltzmann transport (7 atoms, 4 bands, 745 irreducible k-points): 20 s on 4 vCPUs (Intel Xeon).", "Together these used 18 vCPU-minutes."]}}